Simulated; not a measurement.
{"formula": "ZrAgZn", "space_group": "C2/m", "property": "electric field gradients and quadrupole couplings", "method": {"name": "r²SCAN", "program": "dft", "known_error": "In our tests on 74 crystals, 83 quadrupole couplings of various elements lay typically 10% from the measured ones, and within 25% four times in five, though small ones can be far off."}, "notes": ["The gradients are for atoms at rest. Vzz is the tensor's principal value of largest size. A coupling is the size of eQVzz/h, for the isotope's tabulated quadrupole moment Q (Stone, IAEA, INDC(NDS)-0833, 2021)."], "caution": "Some of these results are doubtful; see the notes after them.", "structure": {"cell": {"a": 10.819, "b": 3.284, "c": 7.521, "beta": 125.39}, "sites": [["Zr", "4i", 0.099, 0, 0.334], ["Ag", "4i", 0.3474, 0, 0.9547], ["Zn", "4i", 0.3677, 0, 0.3327]], "relaxed_in": "r²SCAN", "starting_structure": "a calculated one from the Alexandria database"}, "values": {"sites": {"Zr": {"Vzz_1e21_V_per_m2": -5.22, "asymmetry": 0.74, "isotope": "91Zr", "quadrupole_coupling_size_MHz": 22.2, "highest_NQR_line_MHz": 6.14}, "Ag": {"Vzz_1e21_V_per_m2": 5.44, "asymmetry": 0.79}, "Zn": {"Vzz_1e21_V_per_m2": -4.8, "asymmetry": 0.9, "Vzz_axis": "at 76° to its shortest bond (to Zn)", "isotope": "67Zn", "quadrupole_coupling_size_MHz": 14.2, "highest_NQR_line_MHz": 3.81}}}, "ground_state": {"method": "r²SCAN", "program": "dft", "energy_above_hull_meV_per_atom": 68, "magnetic_order": "none"}, "notes_on_the_results": {"notes": ["At Zr and Ag, a coarser mesh of k-points may change the gradient by up to a quarter, or by 0.04 × 10²¹ V/m² where it is small.", "Where the asymmetry is near 1, Vzz's sign and axis say little.", "The remaining notes are on the crystal's structure and ground state.", "Another structure of this formula, one from Alexandria in space group P6_3/mmc, lies 27 meV per atom below the crystal."]}, "run_times": {"this_property": ["r²SCAN single point with electric field gradients, 2 runs (6 atoms): 16 s (1,728 k-points) and 40 s (3,630 k-points) on 16 vCPUs (Intel Xeon)."]}}